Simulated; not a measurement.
{"material": "amorphous Al₀.₈Ta₀.₂O₁.₇ on monolayer WS₂", "family": "amorphous insulators on monolayer channels", "design": {"channel": "WS2", "host": "Al", "guest": "Ta", "share": 0.2, "nitrogen": 0}, "what": "one periodic stack of amorphous Al₀.₈Ta₀.₂O₁.₇ and monolayer WS₂, with two interfaces", "formula": "Al37Ta9W12H8O82S24", "method": "A stack is periodic, with one perfect trigonal prismatic sheet of 12 formula units between the two faces of a film of the insulator. The film was melted and quenched alone by the learned potential PET-MAD, with every mass set to 25 u, and four hydrogens on each face, which extra anions balance (two H₂O in an oxide). Restraints kept it within 21 Å, the anions apart, and each hydrogen on an anion near its face. That potential, with D3's dispersion, laid the sheet on the film and set the stack's height. Then r²SCAN+rVV10 relaxed its atoms for up to about eight steps at Γ, and r²SCAN at one other k-point lined up the sheet and the film's middle by the potentials at their atoms. The insulator's edges are medians over 6 cells of the glass alone, which PET-MAD quenched and r²SCAN relaxed. They are from PBE0 with 1/ε∞ of exact exchange, in one snapshot of PET-MAD's zero-point and 300 K vibrations. The sheet is cut from the 2H crystal, as r²SCAN+rVV10 relaxes that. Its edges are the free sheet's in HSE06, each moved as spin–orbit coupling moves r²SCAN's. The code is our DFT code, but for the crystal, the spin–orbit shifts and the glass's ε∞, which are VASP's.", "check_against_measurements": {"summary": "This method failed its check, against 20 barriers for holes by photoemission on MoS₂ and WS₂ of one or more layers. A change of insulator was 1.31 eV off (root mean square), where 0.5 was allowed and predicting no change gives 1.28. The values were 1.0 eV off, and the worst, one each of TiO₂ and ZnO, 2.5 eV. Three changes of channel on silica were 0.95 eV off, against 0.57. Six conduction edges by internal photoemission were from 0.4 eV too low to 1.4 eV too high. These figures are from before hydrogen was tethered to the anions in the melt. The channel's gap, which the barrier for electrons subtracts, is unchecked, as are the density, the permittivity and the bonds.", "properties": {}}, "caveats": ["The barriers rest on the dipoles of the film's faces, which the potential and the assumed amount of hydrogen set, and the standard errors leave that out. The potential feels no long-range field, and nothing keeps a film unpolarised. So a stack's barriers are for the film's middle, between faces whose own can differ by 2 eV. An insulator that is grown on a sheet may meet it quite differently, and its screening of the sheet's gap isn't included.", "A stack has a gap if r²SCAN gives it over 0.3 eV at its one k-point. The others are averaged in, and the mean is unsound if they are the majority.", "By our own rule, a cell is partly crystallised if its cations' strongest Bragg peak is over half a perfect crystal's. Glassy ones have 0.15 to 0.4 of it, and some lie between.", "The hybrid's gaps of these glasses can miss those of real films by about 2 eV either way. Silica's is 9.9 eV against a measured 8.9 (Afanas'ev and Stesmans, 2000).", "The quick quench leaves defects in some films, such as molecules of water, or silicon with under four anions."], "against_photoemission": "This very pair wasn't compared. In the check's Al₂O₃ on monolayer WS₂, the barrier for holes is 0.32 eV above one group's measured value. This design may miss by another amount.", "this_stack": {"electron_barrier_ev": 2.073, "hole_barrier_ev": 2.934, "r2scan_gap_at_one_k_point_ev": 2.429}, "mean_of_all_stacks": {"electron_barrier_ev": 1.822, "hole_barrier_ev": 3.184, "percent_with_a_gap": 100.0}, "partly_crystallised": false, "strongest_bragg_peak_of_the_cations": 0.221, "closest_pair_across_without_hydrogen": {"atoms": "S–O", "angstrom": 2.96}, "hydrogens_on_no_anion": 0, "oxygens_with_two_or_more_hydrogens": 0, "quench_ps": 14.4, "structure_from_learned_potential": {"lattice_angstrom": [[10.97, 0.0, 0.0], [-5.485, 9.5, 0.0], [0.0, 0.0, 26.08]], "sites_fractional": [["W", 0.1531, 0.6465, 0.0615], ["S", 0.8212, 0.3144, 0.0009], ["S", 0.822, 0.3141, 0.1204], ["W", 0.3199, 0.9803, 0.0611], ["S", 0.9879, 0.6475, 0.0014], ["S", 0.9869, 0.647, 0.1212], ["W", 0.1548, 0.1475, 0.0603], ["S", 0.8214, 0.8144, 0.0012], ["S", 0.8211, 0.8155, 0.1211], ["W", 0.3219, 0.4811, 0.0608], ["S", 0.9875, 0.1472, 0.0005], ["S", 0.9879, 0.1471, 0.1196], ["W", 0.4889, 0.8146, 0.0615], ["S", 0.1548, 0.4812, 0.0012], ["S", 0.1542, 0.4796, 0.1205], ["W", 0.4886, 0.3151, 0.0602], ["S", 0.1544, 0.9801, 0.001], ["S", 0.1544, 0.9824, 0.1208], ["W", 0.6549, 0.6479, 0.0612], ["S", 0.3216, 0.3148, 0.0005], ["S", 0.3225, 0.3141, 0.1196], ["W", 0.8209, 0.9807, 0.0608], ["S", 0.4884, 0.6485, 0.0013], ["S", 0.4878, 0.6476, 0.1211], ["W", 0.6554, 0.1477, 0.0607], ["S", 0.3203, 0.8128, 0.0026], ["S", 0.3214, 0.8145, 0.121], ["W", 0.8211, 0.4808, 0.061], ["S", 0.4875, 0.1465, 0.0011], ["S", 0.4874, 0.1477, 0.1196], ["W", 0.9876, 0.814, 0.0613], ["S", 0.6553, 0.4817, 0.0009], ["S", 0.6539, 0.4803, 0.1209], ["W", 0.9876, 0.3137, 0.0606], ["S", 0.6543, 0.9806, 0.0011], ["S", 0.6558, 0.9825, 0.1211], ["Al", 0.99, 0.1005, 0.5275], ["Al", 0.6142, 0.3499, 0.7154], ["O", 0.8171, 0.9855, 0.5574], ["O", 0.5403, 0.2695, 0.3366], ["O", 0.8942, 0.2455, 0.4028], ["O", 0.7259, 0.4929, 0.2914], ["Ta", 0.4575, 0.1499, 0.6045], ["O", 0.9871, 0.1367, 0.8658], ["Al", 0.3197, 0.7304, 0.6914], ["Al", 0.6553, 0.4491, 0.3549], ["Ta", 0.6984, 0.6221, 0.5566], ["O", 0.1643, 0.2818, 0.2133], ["O", 0.3797, 0.2769, 0.272], ["Al", 0.6419, 0.8732, 0.5293], ["O", 0.3456, 0.1646, 0.4749], ["O", 0.1137, 0.4328, 0.6304], ["O", 0.0321, 0.6282, 0.774], ["Al", 0.8336, 0.2444, 0.7346], ["O", 0.8043, 0.4648, 0.3826], ["O", 0.8333, 0.3182, 0.3002], ["O", 0.3093, 0.6928, 0.8211], ["O", 0.0329, 0.9756, 0.6379], ["O", 0.5651, 0.8972, 0.7977], ["O", 0.676, 0.1122, 0.7067], ["O", 0.7785, 0.3679, 0.7441], ["O", 0.8239, 0.2539, 0.6161], ["O", 0.2552, 0.5011, 0.5414], ["O", 0.6072, 0.0186, 0.277], ["O", 0.2508, 0.7276, 0.3847], ["Al", 0.2653, 0.1755, 0.7353], ["O", 0.0731, 0.1651, 0.4632], ["O", 0.0159, 0.6995, 0.3325], ["O", 0.2326, 0.5666, 0.7267], ["O", 0.4491, 0.2513, 0.7422], ["Al", 0.3556, 0.1765, 0.3301], ["O", 0.3918, 0.423, 0.4676], ["O", 0.0935, 0.7716, 0.6099], ["Al", 0.5003, 0.6395, 0.3295], ["O", 0.2195, 0.8098, 0.7034], ["Al", 0.0867, 0.5911, 0.6225], ["O", 0.856, 0.0808, 0.316], ["Ta", 0.4198, 0.9244, 0.8278], ["O", 0.9669, 0.4876, 0.5706], ["Ta", 0.0309, 0.2308, 0.802], ["O", 0.5375, 0.0355, 0.6095], ["O", 0.631, 0.2304, 0.4433], ["Al", 0.7836, 0.7107, 0.6896], ["O", 0.7746, 0.9917, 0.6603], ["O", 0.4041, 0.9607, 0.4268], ["O", 0.9421, 0.5152, 0.6667], ["O", 0.2721, 0.993, 0.3241], ["O", 0.9495, 0.2442, 0.5205], ["O", 0.0571, 0.1871, 0.5898], ["Al", 0.1252, 0.8215, 0.7581], ["Al", 0.0082, 0.3037, 0.4588], ["O", 0.499, 0.8261, 0.7005], ["O", 0.1051, 0.2762, 0.3047], ["Al", 0.8931, 0.5574, 0.7258], ["O", 0.2362, 0.8772, 0.8125], ["O", 0.5409, 0.2484, 0.5395], ["O", 0.9275, 0.4276, 0.4673], ["Ta", 0.4944, 0.0867, 0.4824], ["O", 0.3446, 0.5388, 0.3725], ["O", 0.3733, 0.5134, 0.6592], ["O", 0.3214, 0.2267, 0.5786], ["Al", 0.8641, 0.9417, 0.6175], ["Al", 0.1863, 0.4037, 0.6878], ["O", 0.2907, 0.2357, 0.3818], ["Al", 0.1784, 0.1551, 0.6244], ["Al", 0.9832, 0.1386, 0.2566], ["Ta", 0.145, 0.8708, 0.5463], ["O", 0.1678, 0.4572, 0.4418], ["O", 0.7456, 0.5174, 0.6024], ["O", 0.4501, 0.9326, 0.8984], ["Ta", 0.6683, 0.9295, 0.7346], ["Ta", 0.166, 0.8431, 0.3669], ["O", 0.0179, 0.3091, 0.7277], ["Al", 0.904, 0.5009, 0.3232], ["Al", 0.8008, 0.3339, 0.4221], ["O", 0.9929, 0.9873, 0.2474], ["O", 0.2789, 0.6901, 0.6249], ["O", 0.4002, 0.5369, 0.2773], ["O", 0.5001, 0.4948, 0.5578], ["O", 0.4273, 0.7167, 0.4645], ["O", 0.5028, 0.1123, 0.8101], ["O", 0.6965, 0.7549, 0.5097], ["O", 0.6027, 0.2876, 0.6499], ["Al", 0.4141, 0.3168, 0.5213], ["O", 0.8343, 0.1105, 0.7768], ["O", 0.0458, 0.4703, 0.3439], ["O", 0.7708, 0.7526, 0.6229], ["O", 0.1909, 0.2282, 0.7856], ["O", 0.5322, 0.7625, 0.5802], ["Al", 0.6966, 0.0898, 0.6401], ["Al", 0.5716, 0.3353, 0.2703], ["O", 0.6682, 0.7734, 0.2986], ["Al", 0.9493, 0.2684, 0.3359], ["Al", 0.2707, 0.3647, 0.2686], ["O", 0.2132, 0.2492, 0.6836], ["O", 0.1202, 0.9411, 0.4139], ["O", 0.7149, 0.538, 0.7131], ["Al", 0.9939, 0.3135, 0.5835], ["O", 0.592, 0.9951, 0.5037], ["O", 0.6298, 0.2528, 0.2263], ["O", 0.8756, 0.1815, 0.2194], ["Al", 0.8068, 0.4087, 0.6199], ["Al", 0.19, 0.5436, 0.3824], ["O", 0.0833, 0.4128, 0.8222], ["O", 0.7945, 0.5768, 0.5074], ["O", 0.057, 0.9721, 0.5306], ["Al", 0.124, 0.8937, 0.669], ["Al", 0.9376, 0.5491, 0.5104], ["O", 0.5553, 0.5242, 0.3699], ["Al", 0.3895, 0.4184, 0.4002], ["Al", 0.7406, 0.1783, 0.2548], ["Al", 0.4308, 0.8159, 0.4124], ["O", 0.1591, 0.9901, 0.7334], ["Al", 0.1525, 0.568, 0.7861], ["Al", 0.3245, 0.5412, 0.4798], ["O", 0.5386, 0.8187, 0.3609], ["O", 0.2865, 0.0512, 0.6429], ["O", 0.0881, 0.721, 0.5029], ["Al", 0.1942, 0.1189, 0.4372], ["Al", 0.6756, 0.9396, 0.3148], ["O", 0.9601, 0.751, 0.7082], ["O", 0.7369, 0.8061, 0.7318], ["O", 0.3407, 0.9825, 0.543], ["Ta", 0.3765, 0.592, 0.5968], ["H", 0.1249, 0.3322, 0.1962], ["H", 0.5696, 0.1985, 0.1979], ["H", 0.7256, 0.7614, 0.2736], ["H", 0.0456, 0.9824, 0.219], ["H", 0.908, 0.0901, 0.8884], ["H", 0.4784, 0.1685, 0.7854], ["H", 0.3776, 0.662, 0.8205], ["H", 0.3905, 0.8777, 0.9267]]}, "structure_after_r2scan": {"lattice_angstrom": [[10.97, 0.0, 0.0], [-5.485, 9.5, 0.0], [0.0, 0.0, 26.08]], "sites_fractional": [["W", 0.147, 0.6246, 0.0602], ["S", 0.815, 0.2918, 0.9994], ["S", 0.8157, 0.2927, 0.1198], ["W", 0.3143, 0.9586, 0.0601], ["S", 0.9817, 0.6257, 0.9997], ["S", 0.9807, 0.625, 0.1203], ["W", 0.1487, 0.1257, 0.0595], ["S", 0.8152, 0.7923, 0.9999], ["S", 0.8149, 0.7921, 0.1203], ["W", 0.3155, 0.4588, 0.0598], ["S", 0.9813, 0.125, 0.9995], ["S", 0.9821, 0.1248, 0.1196], ["W", 0.4825, 0.7924, 0.0603], ["S", 0.1481, 0.4586, 0.9998], ["S", 0.1481, 0.4585, 0.1198], ["W", 0.4823, 0.2929, 0.0593], ["S", 0.1483, 0.9583, 0.9996], ["S", 0.148, 0.9595, 0.1202], ["W", 0.6484, 0.6257, 0.0599], ["S", 0.3154, 0.2927, 0.9992], ["S", 0.3167, 0.2921, 0.1194], ["W", 0.8151, 0.9588, 0.0601], ["S", 0.4819, 0.6261, 0.9998], ["S", 0.4818, 0.6252, 0.1203], ["W", 0.6491, 0.1255, 0.0599], ["S", 0.314, 0.7908, 0.001], ["S", 0.3147, 0.7919, 0.1203], ["W", 0.8149, 0.4587, 0.0596], ["S", 0.4818, 0.1252, 0.9998], ["S", 0.4814, 0.1256, 0.1194], ["W", 0.9816, 0.7922, 0.0601], ["S", 0.6489, 0.4597, 0.9994], ["S", 0.6483, 0.4588, 0.1199], ["W", 0.9813, 0.2913, 0.0598], ["S", 0.6489, 0.9587, 0.9999], ["S", 0.6492, 0.9594, 0.1206], ["Al", 0.9926, 0.1083, 0.5277], ["Al", 0.6168, 0.3572, 0.7161], ["O", 0.8197, 0.9926, 0.5576], ["O", 0.5397, 0.2728, 0.3371], ["O", 0.896, 0.2516, 0.4034], ["O", 0.725, 0.4946, 0.2912], ["Ta", 0.4604, 0.1581, 0.605], ["O", 0.9848, 0.1404, 0.8644], ["Al", 0.3219, 0.739, 0.6916], ["Al", 0.6554, 0.4531, 0.3548], ["Ta", 0.7014, 0.6292, 0.5562], ["O", 0.1624, 0.2798, 0.2141], ["O", 0.3795, 0.2794, 0.2723], ["Al", 0.6446, 0.8808, 0.5299], ["O", 0.3473, 0.1697, 0.4754], ["O", 0.1169, 0.4403, 0.6305], ["O", 0.0347, 0.6368, 0.7743], ["Al", 0.8355, 0.2511, 0.7348], ["O", 0.805, 0.4696, 0.3824], ["O", 0.8337, 0.3222, 0.3003], ["O", 0.3124, 0.7003, 0.8202], ["O", 0.0345, 0.9834, 0.6384], ["O", 0.5688, 0.9034, 0.7983], ["O", 0.6775, 0.1196, 0.707], ["O", 0.7816, 0.3755, 0.7443], ["O", 0.8262, 0.2614, 0.6161], ["O", 0.2573, 0.508, 0.5417], ["O", 0.608, 0.021, 0.2759], ["O", 0.2502, 0.7331, 0.3855], ["Al", 0.2679, 0.183, 0.7355], ["O", 0.0755, 0.1715, 0.4637], ["O", 0.0149, 0.7034, 0.3325], ["O", 0.2333, 0.5739, 0.7263], ["O", 0.4513, 0.2584, 0.7422], ["Al", 0.3546, 0.1798, 0.3306], ["O", 0.3924, 0.4283, 0.4674], ["O", 0.0945, 0.7785, 0.6104], ["Al", 0.5004, 0.6438, 0.3291], ["O", 0.221, 0.8174, 0.7034], ["Al", 0.0886, 0.598, 0.623], ["O", 0.8557, 0.0861, 0.3167], ["Ta", 0.4233, 0.93, 0.8289], ["O", 0.9702, 0.4955, 0.5708], ["Ta", 0.0347, 0.2394, 0.8014], ["O", 0.5396, 0.0431, 0.6102], ["O", 0.6344, 0.2381, 0.4442], ["Al", 0.7853, 0.7173, 0.6894], ["O", 0.7774, 0.0, 0.6605], ["O", 0.4063, 0.9676, 0.4272], ["O", 0.9441, 0.5223, 0.6671], ["O", 0.2732, 0.9966, 0.3241], ["O", 0.9514, 0.2518, 0.5207], ["O", 0.0606, 0.1954, 0.5898], ["Al", 0.1284, 0.8301, 0.7586], ["Al", 0.0108, 0.3101, 0.459], ["O", 0.5008, 0.8351, 0.7008], ["O", 0.1062, 0.282, 0.3055], ["Al", 0.8955, 0.5655, 0.7261], ["O", 0.2424, 0.8867, 0.8119], ["O", 0.5436, 0.2556, 0.54], ["O", 0.9318, 0.4368, 0.4673], ["Ta", 0.4969, 0.0931, 0.4826], ["O", 0.345, 0.5448, 0.3723], ["O", 0.3771, 0.5218, 0.6593], ["O", 0.3244, 0.2345, 0.5787], ["Al", 0.8661, 0.949, 0.6177], ["Al", 0.1899, 0.4113, 0.6878], ["O", 0.2906, 0.2401, 0.3822], ["Al", 0.1811, 0.1619, 0.6243], ["Al", 0.986, 0.1429, 0.2573], ["Ta", 0.1481, 0.8786, 0.5471], ["O", 0.1701, 0.4628, 0.4419], ["O", 0.7484, 0.5252, 0.6024], ["O", 0.4511, 0.9339, 0.8995], ["Ta", 0.6708, 0.9371, 0.7349], ["Ta", 0.1646, 0.8475, 0.3669], ["O", 0.0204, 0.315, 0.7276], ["Al", 0.9041, 0.5055, 0.3227], ["Al", 0.804, 0.3417, 0.4226], ["O", 0.9977, 0.9915, 0.2518], ["O", 0.2806, 0.698, 0.6252], ["O", 0.4007, 0.5397, 0.277], ["O", 0.5035, 0.5012, 0.5569], ["O", 0.4271, 0.7229, 0.4644], ["O", 0.5102, 0.1198, 0.8118], ["O", 0.6978, 0.7618, 0.5099], ["O", 0.6072, 0.296, 0.6503], ["Al", 0.4166, 0.3231, 0.5211], ["O", 0.8366, 0.1171, 0.7763], ["O", 0.046, 0.4754, 0.3442], ["O", 0.7731, 0.7602, 0.6227], ["O", 0.1958, 0.2378, 0.7857], ["O", 0.5337, 0.7702, 0.5806], ["Al", 0.6987, 0.0976, 0.6406], ["Al", 0.5706, 0.3368, 0.2706], ["O", 0.6682, 0.777, 0.2987], ["Al", 0.9503, 0.2737, 0.3361], ["Al", 0.2709, 0.3676, 0.2686], ["O", 0.2162, 0.2571, 0.6835], ["O", 0.122, 0.9457, 0.415], ["O", 0.7171, 0.5451, 0.7134], ["Al", 0.9965, 0.3214, 0.5836], ["O", 0.594, 0.0013, 0.5041], ["O", 0.6261, 0.2512, 0.2269], ["O", 0.8773, 0.1836, 0.2199], ["Al", 0.8083, 0.4157, 0.6205], ["Al", 0.1906, 0.5495, 0.3825], ["O", 0.0845, 0.4203, 0.8222], ["O", 0.7986, 0.5851, 0.5072], ["O", 0.0592, 0.9791, 0.5313], ["Al", 0.1252, 0.9011, 0.6695], ["Al", 0.9419, 0.5578, 0.5107], ["O", 0.555, 0.5279, 0.3696], ["Al", 0.3889, 0.4236, 0.3998], ["Al", 0.7424, 0.1818, 0.255], ["Al", 0.4313, 0.8219, 0.4122], ["O", 0.1606, 0.9977, 0.7337], ["Al", 0.1544, 0.5752, 0.7861], ["Al", 0.3265, 0.5478, 0.48], ["O", 0.5387, 0.8241, 0.3607], ["O", 0.2877, 0.0591, 0.6429], ["O", 0.093, 0.7296, 0.5035], ["Al", 0.1954, 0.1235, 0.4376], ["Al", 0.6762, 0.9433, 0.3146], ["O", 0.9617, 0.7583, 0.708], ["O", 0.7389, 0.8132, 0.7315], ["O", 0.344, 0.9899, 0.5438], ["Ta", 0.3783, 0.5997, 0.5971], ["H", 0.1219, 0.3276, 0.1959], ["H", 0.5574, 0.1842, 0.203], ["H", 0.7273, 0.7637, 0.2747], ["H", 0.0563, 0.9864, 0.2257], ["H", 0.8978, 0.0867, 0.8826], ["H", 0.4835, 0.1742, 0.788], ["H", 0.3807, 0.6691, 0.82], ["H", 0.3842, 0.877, 0.9259]]}, "definitions": "The barrier for holes is the channel's valence edge less the insulator's, and that for electrons is the insulator's conduction edge less the channel's. By our own rule, the glass's valence edge passes over one filled level for every 20 anions, which in oxides usually puts it 0.2 to 0.7 eV under the highest, and with nitrogen can put it further. Its conduction edge passes over up to as many empty levels that are spread over fewer than ten atoms.", "run_times": ["r²SCAN and HSE06 on the channel in our DFT code, 2 runs (3 to 12 atoms): 22 to 28 s each on 16 vCPUs (AMD EPYC, Intel Xeon).", "melt, quench and vibrations of the glass with PET-MAD, 6 runs (119 atoms): 1,177 to 2,408 s each on 4 vCPUs (AMD EPYC, Intel Xeon).", "r²SCAN relaxation of the glass in our DFT code, 6 runs (119 atoms): 113 to 443 s each on 16 vCPUs (AMD EPYC, Intel Xeon).", "levels of the glass in our DFT code, once with HSE06 and twice with dielectric-dependent PBE0, 6 runs (119 atoms): 193 to 352 s each on 16 vCPUs (AMD EPYC, Intel Xeon).", "melt and quench of the film with PET-MAD, 16 runs (136 atoms): 1,854 to 2,427 s each on 4 vCPUs (AMD EPYC).", "relaxation of the sheet on the film with PET-MAD and D3, 16 runs (172 atoms): 475 to 859 s each on 4 vCPUs (AMD EPYC).", "r²SCAN+rVV10 relaxation of the stack in our DFT code, 16 runs (172 atoms): 51 to 138 s each on 16 vCPUs (AMD EPYC, Intel Xeon)."]}